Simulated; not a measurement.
{"formula": "Pu2OCl3", "space_group": "C2/m", "property": "magnetic ground state among collinear orders", "method": {"name": "r²SCAN+U (U = 1 eV on Pu)", "program": "dft", "known_error": "Our tests don't give its error for the magnetic order of a compound of Np or Pu, and it can choose the wrong order, or give one to a crystal that really has none."}, "notes": ["The moments are spins alone, and a site's is that within a sphere whose radius is about 0.4 of its atom's shortest bond.", "A label such as Pu1 counts that element's sites, in the structure's order.", "The values with spin–orbit coupling rest on a further run, with no atom moved and the spins started along c. All the others leave it out. A small change in an actinide's spin doesn't show that the coupling matters little.", "The moments on plutonium are the spins alone, without the orbital moment, which opposes the spin and is usually as large or larger. The real moments on plutonium, and their order, may be quite different, or they may vanish. With five 5f electrons plutonium's real moment is about 1 μB at most, and with six it is zero, so a larger spin here doesn't mean a larger real moment."], "caution": "Some of these results are doubtful; see the notes after them.", "values": {"magnetic_order": "antiferromagnetic", "kind_of_order_is_decided_in_this_method": true, "net_moment_μB_per_formula_unit": 0.0, "site_moments_μB": {"Pu1": [4.61, -4.61], "Pu2": [4.6, -4.6], "O": [0.05, -0.05]}, "with_spin_orbit": {"sizes_of_spin_moments_μB": {"Pu": 4.42}}, "without_it_on_the_same_k_points": {"sizes_of_spin_moments_μB": {"Pu": 4.61}}, "list_of_orders": [{"order": "the ground state's order (spins opposed in all of the Pu1–Pu1 pairs at 3.63 Å, none of the Pu2–Pu2 pairs at 4.62 Å, all of the Pu1–Pu1 pairs at 4.98 Å and none of the Pu1–Pu2 pairs at 5.88 Å)", "energy_meV_per_magnetic_atom": -10.5}, {"order": "spins opposed in all of the Pu1–Pu1 pairs at 3.63 Å, all of the Pu2–Pu2 pairs at 4.62 Å, all of the Pu1–Pu1 pairs at 4.98 Å and none of the Pu1–Pu2 pairs at 5.88 Å", "energy_meV_per_magnetic_atom": -10.3}, {"order": "spins opposed in all of the Pu1–Pu1 pairs at 3.63 Å, none of the Pu2–Pu2 pairs at 4.62 Å, none of the Pu1–Pu1 pairs at 4.98 Å and all of the Pu1–Pu2 pairs at 5.88 Å", "energy_meV_per_magnetic_atom": -10.2}, {"order": "parallel spins", "energy_meV_per_magnetic_atom": 0}]}, "structure": {"cell": {"a": 15.741, "b": 4.026, "c": 10.439, "beta": 117.79}, "sites": [["Pu", "4i", 0.0907, 0, 0.4408], ["Pu", "4i", 0.3664, 0, 0.2085], ["O", "4i", 0.0762, 0, 0.6577], ["Cl", "4i", 0.1621, 0, 0.0076], ["Cl", "4i", 0.2698, 0, 0.383], ["Cl", "4i", 0.4483, 0, 0.7755]], "relaxed_in": "r²SCAN+U (U = 1 eV on Pu)", "starting_structure": "a calculated one from the Alexandria database"}, "ground_state": {"method": "r²SCAN+U", "program": "dft", "energy_above_hull_meV_per_atom": 15}, "notes_on_the_results": {"notes": ["By their coarse meshes of k-points, the list's energies can be several meV off.", "The lowest calculated mixture of competing phases rests on the fitted energy of Pu, with which that metal's compounds can be off by 1 eV for each of its atoms. Alloys and other metal-rich compounds of Pu are left out in r²SCAN+U, and one of them might lower the mixture.", "Spins are opposed in all of the Pu1–Pu1 pairs at 3.60 Å and in none of the Pu1–Pu2 pairs at 3.80 Å. The pairs that Cl bridges at over 140° are Pu–Cl–Pu at 5.88 Å (156°), all parallel.", "This is the lowest state found from 34 collinear starts. The list's distances and energies, per Pu, are from rougher runs with fewer k-points, on the structure relaxed from parallel spins. With the two compared states relaxed and with the full k-points, this state lies 14.3 meV per Pu below parallel spins. The list leaves out further states, from −10.0 up. In the list, the state at 0 is a metal.", "The electrons with a U may settle in several states, and this is the lowest that a search found in this cell."]}}